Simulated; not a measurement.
{"formula": "CaWO4", "space_group": "I4_1/a", "property": "the optical frequencies, with the atoms that move in each", "method": {"name": "lattice dynamics at Γ, starting from the crystal as relaxed in HSE06+D3", "program": "our DFT code", "run_in": "HSE06+D3", "as_run": ["Our DFT code calculated the vibrations at Γ by perturbation theory in HSE06+D3, for the relaxed crystal. The force constants come from a coarser k-mesh than usual, and are corrected by the change that r²SCAN shows between the two."], "in_general": "The harmonic frequencies at the zone centre of the primitive cell are calculated in the ground state's own method and magnetic order, for a metal or an insulator. They leave out the longitudinal shift, anharmonicity and the rest of the zone, so they can't show that a crystal is stable. Against 15 or more crystals' measurements, r²SCAN's and HSE06's highest frequency was typically 2 or 3% off, more if soft. Our DFT code gives the force constants, or VASP the forces on displaced atoms, from which our own scripts take them. The scripts impose the crystal's symmetry and the acoustic sum rule, and find the modes."}, "notes": ["Our DFT code calculated the vibrations at Γ by perturbation theory in HSE06+D3, for the relaxed crystal. The force constants come from a coarser k-mesh than usual, and are corrected by the change that r²SCAN shows between the two."], "values": {"lowest_optical_vibration_at_Γ_in_cm⁻¹": 83, "highest_vibration_at_Γ_without_the_longitudinal_shift_in_cm⁻¹": 957}, "structure": {"origin_choice": 2, "cell": {"a": 5.201, "c": 11.228}, "sites": [["Ca", "4a", 0, 0.25, 0.125], ["W", "4b", 0, 0.25, 0.625], ["O", "16f", 0.155, 0.0089, 0.7113]], "relaxed_in": "HSE06+D3", "starting_structure": "a measured one from the Crystallography Open Database"}, "notes_on_the_results": {"notes": ["Optical vibrations at Γ in cm⁻¹, each with the element that has the largest share of its kinetic energy: 83 (84% W), 122 (×2, 81% W), 144 (×2, 95% O), 181 (56% Ca), 202 (×2, 92% Ca), 209 (×2, 83% Ca), 223 (100% O), 231 (94% Ca), 243 (70% O), 277 (100% O), 290 (×2, 92% O), 315 (×2, 90% O), 341 (100% O), 342 (95% O), 417 (97% O), 419 (×2, 96% O), 451 (97% O), 458 (100% O), 802 (91% O), 812 (×2, 87% O), 819 (×2, 89% O), 861 (87% O), 950 (100% O), 957 (100% O). In a polar crystal these are the transverse frequencies.", "Each element's frequency in cm⁻¹, if one of its atoms moved in every primitive cell, all in step, with the other atoms held, as a root mean square over sites and directions: Ca 209, W 304 and O 544. The root mean square of all the frequencies at Γ, with the three acoustic ones as zero, is 469 cm⁻¹."]}, "run_times": {"this_calculation": ["Our DFT code, HSE06+D3 DFPT Γ-point phonons with their ground state (12 atoms, 32 k-points): 11 min on 16 vCPUs (Intel Xeon).", "Our DFT code, r²SCAN DFPT Γ-point phonons with their ground state, 2 runs (12 atoms): 35 s (32 k-points) and 2.6 min (75 k-points) on 16 vCPUs (Intel Xeon).", "Together these used 3.7 vCPU-hours."]}}